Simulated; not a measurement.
{"series": "Cr adatoms at steps of Al", "what_changes": "the step", "about": "These values are gathered from the members' own records, and the series may have further members that aren't given here. A pair of members is compared in the methods that have both. The methods disagree on it if two put it in opposite orders, each by more than any stated margin, and it's otherwise too close to tell if one is within that margin. Signs are counted likewise. A percentage is null where the mean size is within the margin. Agreement between methods doesn't show that they're right.", "quantities": [{"quantity": "energy at the step's foot, from the terrace, in eV", "methods_and_checks": ["Plane-wave PAW in the DFT code. Sites and paths were searched on a learned potential that was corrected to each member's first method, and were converged in every semilocal one, while any hybrid's values are single points. The steps lie only four to six rows apart, and wider terraces weren't tried. That, the slab's thinness and its k-mesh can each move a small value by a large part of itself. It is negative where the step's foot binds the adatom more strongly than the terrace does. It wasn't checked against measurements."], "members": [{"member": "a B step (with a triangular microfacet) of Al(111)", "note": "Its own record lists a doubt, and the adatom is only metastable on the surface.", "r²SCAN+rVV10": -0.901, "PBEsol": -0.959, "RPBE": -0.803}, {"member": "a close-packed step of Al(100)", "r²SCAN+rVV10": -0.382, "PBEsol": -0.422, "RPBE": -0.326}, {"member": "an A step (with a square microfacet) of Al(111)", "r²SCAN+rVV10": -1.003, "PBEsol": -1.033, "RPBE": -0.882}], "agreement": {"margin": 0.02, "all methods": {"on_each_member's_sign": {"agree": 3, "disagree": 0}, "on_each_pair's_order": {"agree": 3, "disagree": 0}}, "PBEsol against r²SCAN+rVV10": {"on_each_member's_sign": {"agree": 3, "disagree": 0}, "on_each_pair's_order": {"agree": 3, "disagree": 0}, "mean_difference": -0.0427, "mean_absolute_difference_as_percent_of_the_mean_size": 5.6, "mean_absolute_difference_in_changes_between_members_as_percent_of_their_mean_size": 4.5}, "RPBE against r²SCAN+rVV10": {"on_each_member's_sign": {"agree": 3, "disagree": 0}, "on_each_pair's_order": {"agree": 3, "disagree": 0}, "mean_difference": 0.0917, "mean_absolute_difference_as_percent_of_the_mean_size": 12.0, "mean_absolute_difference_in_changes_between_members_as_percent_of_their_mean_size": 10.5}}}, {"quantity": "adsorption energy at the step's foot, in eV", "methods_and_checks": ["Plane-wave PAW in the DFT code. Sites and paths were searched on a learned potential that was corrected to each member's first method, and were converged in every semilocal one, while any hybrid's values are single points. The steps lie only four to six rows apart, and wider terraces weren't tried. That, the slab's thinness and its k-mesh can each move a small value by a large part of itself. An adsorption energy is from the clean slab and the free atom, and is negative where the atom binds. Against 26 measured adsorption energies of metal atoms, nearly all on metals, r²SCAN+rVV10's median error is 26% (0.53 eV; always guessing the measured median gives 15%), and it binds too strongly in 21. That misses our mark of 10%."], "members": [{"member": "a B step (with a triangular microfacet) of Al(111)", "note": "Its own record lists a doubt, and the adatom is only metastable on the surface.", "r²SCAN+rVV10": -2.849, "PBEsol": -3.202, "RPBE": -2.546}, {"member": "a close-packed step of Al(100)", "r²SCAN+rVV10": -2.903, "PBEsol": -3.2, "RPBE": -2.564}, {"member": "an A step (with a square microfacet) of Al(111)", "r²SCAN+rVV10": -2.993, "PBEsol": -3.295, "RPBE": -2.632}], "agreement": {"margin": 0.02, "all methods": {"on_each_member's_sign": {"agree": 3, "disagree": 0}, "on_each_pair's_order": {"agree": 2, "disagree": 0, "too_close_to_tell": 1}}, "PBEsol against r²SCAN+rVV10": {"on_each_member's_sign": {"agree": 3, "disagree": 0}, "on_each_pair's_order": {"agree": 2, "disagree": 0, "too_close_to_tell": 1}, "mean_difference": -0.317, "mean_absolute_difference_as_percent_of_the_mean_size": 10.9, "mean_absolute_difference_in_changes_between_members_as_percent_of_their_mean_size": 38.9}, "RPBE against r²SCAN+rVV10": {"on_each_member's_sign": {"agree": 3, "disagree": 0}, "on_each_pair's_order": {"agree": 2, "disagree": 0, "too_close_to_tell": 1}, "mean_difference": 0.334, "mean_absolute_difference_as_percent_of_the_mean_size": 11.5, "mean_absolute_difference_in_changes_between_members_as_percent_of_their_mean_size": 40.3}}}, {"quantity": "barrier for hopping along the step's foot, in eV", "methods_and_checks": ["Plane-wave PAW in the DFT code. Sites and paths were searched on a learned potential that was corrected to each member's first method, and were converged in every semilocal one, while any hybrid's values are single points. The steps lie only four to six rows apart, and wider terraces weren't tried. That, the slab's thinness and its k-mesh can each move a small value by a large part of itself. A barrier for hopping is the highest saddle on the lowest route that was found from the adatom's lowest site to a copy of it, less that site's energy. Against 5 measured barriers along steps, r²SCAN+rVV10's median error is 35% (0.27 eV), and against 10 measured Ehrlich–Schwoebel barriers it is 0.15 eV (120% of their mean size), with 0.68 eV the worst. PBEsol's are 39% and 136%, and RPBE's 30% and 98%. Always guessing the median measured value would err by 18% and 0.05 eV (44%), so both miss our marks. It was noticed afterwards that one measured descent probably counts from a trap at the step's brink. Counted so, r²SCAN+rVV10's median error falls to 0.10 eV (85%), which still misses. Real steps have kinks, at which descent can be easier."], "members": [{"member": "a close-packed step of Al(100)", "r²SCAN+rVV10": 0.344, "PBEsol": 0.373, "RPBE": 0.331}, {"member": "an A step (with a square microfacet) of Al(111)", "r²SCAN+rVV10": 0.383, "PBEsol": 0.413, "RPBE": 0.368}], "agreement": {"margin": 0.02, "all methods": {"on_each_member's_sign": {"agree": 2, "disagree": 0}, "on_each_pair's_order": {"agree": 1, "disagree": 0}}, "PBEsol against r²SCAN+rVV10": {"on_each_member's_sign": {"agree": 2, "disagree": 0}, "on_each_pair's_order": {"agree": 1, "disagree": 0}, "mean_difference": 0.0295, "mean_absolute_difference_as_percent_of_the_mean_size": 8.1, "mean_absolute_difference_in_changes_between_members_as_percent_of_their_mean_size": 2.6}, "RPBE against r²SCAN+rVV10": {"on_each_member's_sign": {"agree": 2, "disagree": 0}, "on_each_pair's_order": {"agree": 1, "disagree": 0}, "mean_difference": -0.014, "mean_absolute_difference_as_percent_of_the_mean_size": 3.9, "mean_absolute_difference_in_changes_between_members_as_percent_of_their_mean_size": 5.1}}}, {"quantity": "Ehrlich–Schwoebel barrier, by a hop, in eV", "methods_and_checks": ["Plane-wave PAW in the DFT code. Sites and paths were searched on a learned potential that was corrected to each member's first method, and were converged in every semilocal one, while any hybrid's values are single points. The steps lie only four to six rows apart, and wider terraces weren't tried. That, the slab's thinness and its k-mesh can each move a small value by a large part of itself. An Ehrlich–Schwoebel barrier is the descent's saddle less that of the terrace's hop. Against 5 measured barriers along steps, r²SCAN+rVV10's median error is 35% (0.27 eV), and against 10 measured Ehrlich–Schwoebel barriers it is 0.15 eV (120% of their mean size), with 0.68 eV the worst. PBEsol's are 39% and 136%, and RPBE's 30% and 98%. Always guessing the median measured value would err by 18% and 0.05 eV (44%), so both miss our marks. It was noticed afterwards that one measured descent probably counts from a trap at the step's brink. Counted so, r²SCAN+rVV10's median error falls to 0.10 eV (85%), which still misses. Real steps have kinks, at which descent can be easier."], "members": [{"member": "a close-packed step of Al(100)", "r²SCAN+rVV10": 0.262, "PBEsol": 0.292, "RPBE": 0.196}, {"member": "an A step (with a square microfacet) of Al(111)", "r²SCAN+rVV10": 0.279, "PBEsol": 0.374, "RPBE": 0.237}], "agreement": {"margin": 0.02, "all methods": {"on_each_member's_sign": {"agree": 2, "disagree": 0}, "on_each_pair's_order": {"agree": 0, "disagree": 0, "too_close_to_tell": 1}}, "PBEsol against r²SCAN+rVV10": {"on_each_member's_sign": {"agree": 2, "disagree": 0}, "on_each_pair's_order": {"agree": 0, "disagree": 0, "too_close_to_tell": 1}, "mean_difference": 0.0625, "mean_absolute_difference_as_percent_of_the_mean_size": 23.1, "mean_absolute_difference_in_changes_between_members_as_percent_of_their_mean_size": null}, "RPBE against r²SCAN+rVV10": {"on_each_member's_sign": {"agree": 2, "disagree": 0}, "on_each_pair's_order": {"agree": 0, "disagree": 0, "too_close_to_tell": 1}, "mean_difference": -0.054, "mean_absolute_difference_as_percent_of_the_mean_size": 20.0, "mean_absolute_difference_in_changes_between_members_as_percent_of_their_mean_size": null}}}, {"quantity": "Ehrlich–Schwoebel barrier, by exchange, in eV", "methods_and_checks": ["Plane-wave PAW in the DFT code. Sites and paths were searched on a learned potential that was corrected to each member's first method, and were converged in every semilocal one, while any hybrid's values are single points. The steps lie only four to six rows apart, and wider terraces weren't tried. That, the slab's thinness and its k-mesh can each move a small value by a large part of itself. An Ehrlich–Schwoebel barrier is the descent's saddle less that of the terrace's hop. Against 5 measured barriers along steps, r²SCAN+rVV10's median error is 35% (0.27 eV), and against 10 measured Ehrlich–Schwoebel barriers it is 0.15 eV (120% of their mean size), with 0.68 eV the worst. PBEsol's are 39% and 136%, and RPBE's 30% and 98%. Always guessing the median measured value would err by 18% and 0.05 eV (44%), so both miss our marks. It was noticed afterwards that one measured descent probably counts from a trap at the step's brink. Counted so, r²SCAN+rVV10's median error falls to 0.10 eV (85%), which still misses. Real steps have kinks, at which descent can be easier."], "members": [{"member": "a close-packed step of Al(100)", "r²SCAN+rVV10": -0.206, "PBEsol": -0.555, "RPBE": -0.371}, {"member": "an A step (with a square microfacet) of Al(111)", "r²SCAN+rVV10": 0.001, "PBEsol": -0.093, "RPBE": -0.067}], "agreement": {"margin": 0.02, "all methods": {"on_each_member's_sign": {"agree": 1, "disagree": 0, "too_close_to_tell": 1}, "on_each_pair's_order": {"agree": 1, "disagree": 0}}, "PBEsol against r²SCAN+rVV10": {"on_each_member's_sign": {"agree": 1, "disagree": 0, "too_close_to_tell": 1}, "on_each_pair's_order": {"agree": 1, "disagree": 0}, "mean_difference": -0.222, "mean_absolute_difference_as_percent_of_the_mean_size": 214.0, "mean_absolute_difference_in_changes_between_members_as_percent_of_their_mean_size": 123.2}, "RPBE against r²SCAN+rVV10": {"on_each_member's_sign": {"agree": 1, "disagree": 0, "too_close_to_tell": 1}, "on_each_pair's_order": {"agree": 1, "disagree": 0}, "mean_difference": -0.117, "mean_absolute_difference_as_percent_of_the_mean_size": 112.6, "mean_absolute_difference_in_changes_between_members_as_percent_of_their_mean_size": 46.9}}}]}